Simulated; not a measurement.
{"material": "amorphous Ge₂₃Ga₁₄S₆₃", "family": "chalcogenide glasses", "design": {"Ge": 23, "As": 0, "Sb": 0, "Si": 0, "Ga": 14, "chalcogens": {"S": 100}}, "nominal_atomic_percent": {"Ge": 23, "Ga": 14, "S": 63.0}, "method": "A learned potential (a NEP fitted to r²SCAN-D3) cooled 16 melts of about 400 atoms from 1400 K at 0.5 K/ps in LAMMPS. The melts were cooled under 0.1 GPa, which was then released. The densities and neighbours are the potential's, at 300 K, over the 16 that stayed amorphous. The mean coordination counts an atom's neighbours, which lie within 1.18 times the sum of the covalent radii. The neighbours are counted in the same way. The rest are means over small cells, which the potential quenched faster. r²SCAN-D3 in the DFT code relaxed the atoms without spin, in a cell whose volume the potential had set, and HSE06 was run on the result. A gap lies between a cell's highest filled and lowest empty levels at Γ. The gap without tail states leaves about four orbitals per hundred atoms out of each band. The formation energy is from the elements' crystals, with no correction. The quench is many orders of magnitude faster than any real melt's, and the glass has no hydrogen or pores, so a deposited film may be denser or lighter. This composition may crystallise or unmix when it is really melted. In tests r²SCAN-D3 lowered the potential's resting cells by 20 to 75 meV/atom, so the potential's structures are approximate.", "check_against_measurements": {"summary": "This method's density was compared with 44 bulk chalcogenide glasses. It was 5% low on average and 12% low at worst, and a change between any two was off by 4.4% (root mean square). Between like glasses of one series it did no better than keeping the volume of an atom constant. The error follows the composition, for a reason that is unchecked. Ge–As–Se glasses with at most 25% Ge and at least 60% Se were 6 to 10% too light and GeS₂ 12%, while selenides with 33 to 40% Ge were within 2%, glasses with Ga within about 3%, and tellurides 0 to 5% too light. The number density is the same quantity over the known mean mass, so it has the same errors. No deposited film was compared, and nor was any gap, formation energy or coordination number.", "properties": {"density": {"bar": "met", "least_change_taken_as_resolved": "13%"}, "number density": {"bar": "met", "least_change_taken_as_resolved": "13%"}}}, "density_g_per_cm3": {"mean": 2.993, "standard_error": 0.011}, "atoms_per_nm3": {"mean": 38.62, "standard_error": 0.148}, "mean_coordination": {"mean": 2.832, "standard_error": 0.004}, "formation_energy_ev_per_atom": {"mean": -0.41, "standard_error": 0.006}, "r2scan_gap_ev": {"mean": 1.2, "standard_error": 0.189}, "r2scan_gap_without_tail_states_ev": {"mean": 2.238, "standard_error": 0.057}, "hse06_gap_ev": {"mean": 1.784, "standard_error": 0.241}, "hse06_gap_without_tail_states_ev": {"mean": 2.922, "standard_error": 0.061}, "each_glass_density_g_per_cm3": [2.955, 2.928, 2.992, 3.074, 3.008, 2.969, 2.994, 3.03, 2.991, 3.048, 2.994, 2.969, 3.054, 2.946, 2.91, 3.02], "neighbours": {"Ga": {"Ga": {"number": 0.004, "distance_angstrom": 2.871}, "Ge": {"number": 0.007, "distance_angstrom": 2.755}, "S": {"number": 3.987, "distance_angstrom": 2.309}}, "Ge": {"Ga": {"number": 0.004, "distance_angstrom": 2.755}, "Ge": {"number": 0.084, "distance_angstrom": 2.598}, "S": {"number": 3.682, "distance_angstrom": 2.266}}, "S": {"Ga": {"number": 0.886, "distance_angstrom": 2.309}, "Ge": {"number": 1.344, "distance_angstrom": 2.266}}}, "small_cells": {"asked": 6, "relaxed": 6, "with_hse06": 6, "whose_relaxation_ended_early": 0, "with_crystalline_order": 0}, "run_times": ["a learned potential's quench at 0.5 K/ps in LAMMPS, 4 melts to a run, 4 runs (400 atoms): 6,430 to 8,689 s each on 4 vCPUs (AMD EPYC).", "a learned potential's quench of 6 small cells in LAMMPS (83 atoms): 437 s on 4 vCPUs (AMD EPYC).", "r²SCAN-D3 relaxation, 6 runs (77 to 83 atoms): 106 to 295 s each on 16 vCPUs (Intel Xeon).", "r²SCAN-D3 single point, 6 runs (77 to 83 atoms): 9 to 19 s each on 16 vCPUs (Intel Xeon).", "HSE06 single point, 6 runs (77 to 83 atoms): 16 to 39 s each on 16 vCPUs (Intel Xeon)."]}